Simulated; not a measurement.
{"title": "Selective deposition: H₂ [hydrogen] on what Mo(C₆H₆)₂ [bis(benzene)molybdenum] leaves on amorphous Ta₂O₅ with 4.7 OH per nm²", "notation": "A star marks what is bound to the surface. ·H marks a molecule or ligand that has taken up a hydrogen. C₆H₆ is benzene. ·H₂ marks one that has taken up two. Where an atom is called the face's, it may be the fragment's.", "series": [{"series": "Selective deposition: H₂ [hydrogen] on what Mo(C₆H₆)₂ [bis(benzene)molybdenum] leaves on each surface", "what_changes": "the surface"}, {"series": "Selective deposition: H₂ [hydrogen] on what each precursor leaves on amorphous Ta₂O₅ with 4.7 OH per nm²", "what_changes": "the precursor"}, {"series": "Selective deposition: each co-reactant on what Mo(C₆H₆)₂ [bis(benzene)molybdenum] leaves on amorphous Ta₂O₅ with 4.7 OH per nm²", "what_changes": "the co-reactant"}], "method": {"slab": "The slab was cut from a glass that the learned potential PET-MAD-S 1.6 quenched from the melt, and that r²SCAN+rVV10 relaxed to zero stress. Its lower part is held, and carries three split water molecules. That potential placed the water, and annealed the slab, and r²SCAN+rVV10 then chose among several forms. It carries the product of the fastest first reaction that was found, O–H* + Mo(C₆H₆)₂ → O–Mo(C₆H₆)(C₆H₆·H)*. For this record DFT relaxed all but the 49 held atoms of the slab's 127 (MoTa₂₄C₁₂H₂₄O₆₆), in a periodic cell of 11.13 by 11.42 Å at 92° (1.27 nm²) that is 30 Å high.", "dft": "Plane-wave PAW DFT, with a cutoff of 540 eV (around which the plane waves fade out), the Γ point alone, Gaussian smearing of 0.01 eV and a dipole correction. Each gas is one molecule in a box, at the same cutoff. Structures were converged on r²SCAN+rVV10's own forces, to 0.03 eV/Å unless a doubt says otherwise, by our optimiser, in which a learned potential only chooses the next point. Each energy is then a single point with a search for lower electronic states, magnetic ones included. The values in HSE06-D3(BJ), optB88-vdW, rev-vdW-DF2 and ωB97M-V are such single points on r²SCAN+rVV10's structures, and not those methods' own minima or saddles. The values on a finer k-mesh are single points on the same structures.", "search_for_poses": "The bound state is the lowest unreacted one that the searches for reactions met, so only places near the reacting sites were tried.", "search_for_reactions": "The sorts of reaction were chosen by rule, from the molecule's groups and the face's sites. Each was searched with the potential PET-MAD (PET-MAD-S 1.6, learned from r²SCAN without spin), with D3(BJ) added, from many docked starts at a few sites of each kind, by climbing from half-made bonds and by driving them. A second search with a learned potential proposed further paths. DFT followed the likeliest paths of the likeliest sorts, going by their tops and by how firmly their products are held. A product is its own path's, where one was joined, and a lower one may lie at another site. A saddle has a negative curvature in DFT, and was followed down on both sides. No barrier was searched for between the gas, the bound state and a path's own start. A lower path, or another reaction altogether, may exist.", "warnings": "The optimiser's points go through the program's interface for dynamics, which can warn of a trajectory's energy whenever the search jumps to an unrelated structure. A real change of electronic state at a given structure shows against its single point, and is then listed as a doubt.", "states": "All of these are r²SCAN+rVV10's, unless a key names another method. An atom's number is its place in the cell, and a bonded neighbour is any atom within about 1.3 times the sum of the covalent radii, which at a saddle can be a mere contact. Energies count from the surface before the step, with any arriving gas far away. An imaginary wavenumber is from DFT's curvature along a direction that the optimiser's model gave, so its size is a lower limit. A slab's gap and edges are those of the whole thin slab at its k-points, surface states and underside included, so they aren't the material's own. Where a molecule has no bound empty level, its LUMO is a state of its box. The dipole is the whole cell's, and is positive where its positive end is on top. Positions are those of the molecule and the atoms that hold it, with the vacuum along +z."}, "known_errors": ["This method's transition states missed our check against measurements: r²SCAN+rVV10 put 18 of 19, mostly of small molecules on silicon and metals, lower against the gas than experiments do, and was off by 0.38 eV on average (76% of their mean size, or 3.7 decades in a rate at 250 °C), and rev-vdW-DF2 by 0.30 eV (59%). A second check judged r²SCAN+rVV10's mean errors by pass marks that we fixed beforehand. Its measurements are mostly of small molecules, and its desorptions mostly of weakly bound ones, near 200 K. The 55 free-energy barriers to desorption from metals were 22% off, mostly too high, which passes, but is no better than guessing one value for all (rev-vdW-DF2 was 30% off, mostly too low, and misses). Without Au and Ag r²SCAN+rVV10's error is 32%, which would miss. The 31 on bare oxides and graphite were 18% off, which passes (rev-vdW-DF2 was 29% off, and misses). The 20 prefactors of desorption were 1.5 decades off, mostly too high, which only just passes, but is no better than guessing one value for all. The 16 free-energy barriers to a first reaction on metals were 26% off, mostly too low, which misses (rev-vdW-DF2 was 26% off, mostly too low, and misses). The 14 free-energy barriers to a layer's decomposition on metals were 51% off, mostly too high, which misses, and is no better than guessing one value for all (rev-vdW-DF2 was 50% off, and misses). The worst was four times too high, in a perfect layer that left its fragments no free site, and 3 more layers gave no value. The 10 chances that a precursor reacts at a collision were 4.2 decades off, too high in 8, which misses, and is no better than guessing one value for all (rev-vdW-DF2 was 4.0 decades off, too high in 8, and misses). About half of those references are our estimates from the dose that saturates a face, whereas the calculation is for its best site. The 12 chances that H₂ or CH₄ reacts at a collision with a metal were 1.6 decades off, too high in 12, which passes (rev-vdW-DF2 was 1.0 decades off, too high in 10, and passes). The 43 full layers' densities were 27% off, which misses. On metals the outcome was right for 42 of 43 molecules that react on heating, and 18 of 27 that leave whole, which misses. Another 5 of its slowest cases hadn't ended. No rate was checked for a precursor of Mo, Ru or Hf, on a native oxide, or for any precursor on a layer.", "In r²SCAN+rVV10, 39 bound states moved by 0.02 eV on average (1% of the binding), and by 0.2 eV at most. The tops of 34 fastest reactions moved by 0.11 eV (11% of the barrier): four were lower by 0.1 to 0.5 eV, and three were higher, the worst by 0.8 and 1.2 eV. Once a slower reaction's top fell by 0.5 eV, which made it the fastest. Both searches share their potentials and their rules for sites, so they can miss the same path.", "Outside the rates, energies are electronic ones, extrapolated to no smearing, with no zero-point, thermal or entropy terms and no spin–orbit coupling. They hold for this slab and coverage, and the slab's size wasn't varied for this case.", "The face is one ideal slab, without steps, defects or impurities other than any that its description names, and it carries one such molecule in each cell.", "These are calculated steps on ideal slabs, and no forecast of whether or where a film grows, even where the methods agree. A rule that we built on such steps called 22 of 50 published cases of selective deposition rightly (44%), where always saying “no selectivity” gets 25.", "The Ta₂O₅ slab isn't in its lowest form. The values here count from the slab as it was prepared, unless they say otherwise."], "doubts": ["This is one patch of 1.3 nm² of one glass, whose sites differ from each other and from other patches'."], "binding": {"value": {"quantity": "adsorption energy, which is negative where it binds. With its sign turned it's the barrier to desorption, if none lies in the way of adsorption", "eV": {"r²SCAN+rVV10": -0.07, "HSE06-D3(BJ)": -0.1, "optB88-vdW": -0.1, "rev-vdW-DF2": -0.07, "ωB97M-V": -0.09, "r²SCAN+rVV10 on a finer k-mesh": -0.07}, "agreement": "The slab's 5 methods with dispersion agree on the sign, and span 0.03 eV, about a value near zero."}, "held_by": "no bond or hydrogen bond, going by distances", "shortest_distances_Å": {"its H to the face's O": 2.61}, "states": {"the surface alone": {"bonded_neighbours_Å": {"Ta77": "O68 1.86, O69 1.87, O94 1.94, O67 1.97, O79 2.18, O84 2.20", "O94": "H95 0.96, Ta77 1.94"}, "bader_charges_e": {"Ta77": 3.04, "O94": -1.2}, "gap_eV": {"r²SCAN+rVV10": 2.05, "HSE06-D3(BJ)": 2.87}, "band_edges_from_the_vacuum_eV": {"r²SCAN+rVV10": {"highest_filled": -4.05, "lowest_empty": -2.01}, "HSE06-D3(BJ)": {"highest_filled": -4.53, "lowest_empty": -1.66}}, "dipole_e_Å": 0.97}, "the free molecule": {"bonded_neighbours_Å": {"H128": "H129 0.74"}, "bader_charges_e": {"H128": 0.0}, "homo_lumo_gap_eV": {"r²SCAN+rVV10": 10.91, "HSE06-D3(BJ)": 11.49}}, "the bound molecule": {"bonded_neighbours_Å": {"Ta77": "O68 1.86, O69 1.86, O94 1.94, O67 1.97, O79 2.18, O84 2.20", "O94": "H95 0.96, Ta77 1.94", "H128": "H129 0.74"}, "bader_charges_e": {"Ta77": 3.04, "O94": -1.2, "H128": 0.03, "sum over the atoms from the gas": 0.0}, "gap_eV": {"r²SCAN+rVV10": 2.05, "HSE06-D3(BJ)": 2.87}, "dipole_e_Å": 0.96}}, "vibrations": {"method": "r²SCAN+rVV10, harmonic, with imaginary wavenumbers written as negative", "moving_atoms": "H2", "zero_point_energy_less_the_reactants_eV": 0.05, "wavenumbers_per_cm": [4373, 288, 254, 169, 97, 64]}, "positions_Å": "O67 7.11 -0.13 14.24; O68 7.31 2.03 16.19; O69 4.76 0.76 15.48; Ta77 6.49 0.36 16.05; O79 8.41 -0.66 16.17; O84 5.81 -1.72 16.17; O94 6.35 0.17 17.97; H95 5.90 -0.58 18.35; H128 6.34 2.56 19.03; H129 6.50 3.25 19.26"}, "reactions": [{"sort": "displacement of the fragment's C₆H₆", "equation": "Mo(C₆H₆)(C₆H₆·H)* + H₂ → Mo(C₆H₆·H)(H₂)* + C₆H₆, with the co-reactant's H–H bond parted", "outcome": "DFT joined no sound path from the reactants to the product. Nor did it find a saddle near the proposed top.", "doubts": ["Some of these results are doubtful; see the notes after them."], "values": [{"quantity": "barrier, from the bound molecule to the constrained top", "eV": {"HSE06-D3(BJ)": 0.95, "optB88-vdW": 1.01, "rev-vdW-DF2": 1.11, "ωB97M-V": 1.05}}, {"quantity": "energy of the constrained top, from the reactants apart", "eV": {"HSE06-D3(BJ)": 0.85, "optB88-vdW": 0.91, "rev-vdW-DF2": 1.04, "ωB97M-V": 0.95}}, {"quantity": "reaction energy with the by-product in the gas, from the reactants apart", "eV": {"r²SCAN+rVV10": 1.09, "HSE06-D3(BJ)": 1.18, "optB88-vdW": 1.15, "rev-vdW-DF2": 1.09, "ωB97M-V": 1.37, "r²SCAN+rVV10 on a finer k-mesh": 1.08}, "agreement": "The slab's 5 methods with dispersion agree on the sign, and span 0.28 eV, or 26% of r²SCAN+rVV10's value."}], "states": [{"state": "the constrained top", "lengths_Å": {"Mo103–H129": 1.8, "Mo103–C104": 4.05, "Mo103–C105": 3.41, "Mo103–C106": 2.72, "Mo103–C107": 2.79, "Mo103–C109": 4.07, "Mo103–H128": 1.82, "H128–H129": 0.88}, "bonded_neighbours_Å": {"Mo103": "H129 1.80, H128 1.82, O82 1.99, C117 2.17, C121 2.23, C120 2.27, C118 2.29, C119 2.36", "C104": "H110 1.08, C105 1.38, C109 1.40", "C105": "H111 1.08, C104 1.38, C106 1.41", "C106": "H112 1.08, C105 1.41, C107 1.41", "C107": "H113 1.08, C108 1.40, C106 1.41", "C108": "H114 1.08, C109 1.38, C107 1.40", "C109": "H115 1.08, C108 1.38, C104 1.40", "H128": "H129 0.88, Mo103 1.82", "H129": "H128 0.88, Mo103 1.80"}, "bader_charges_e": {"Mo103": 1.35, "C104": -0.02, "C105": -0.01, "C106": -0.09, "C107": -0.08, "C108": 0.01, "C109": -0.02, "H128": -0.09, "H129": -0.03}, "gap_eV": {"r²SCAN+rVV10": 1.27, "HSE06-D3(BJ)": 2.15}, "dipole_e_Å": 0.74}, {"state": "the surface after the step", "is": "a minimum", "lengths_Å": {"Mo103–H129": 1.71, "Mo103–H128": 1.67, "H128–H129": 2.08}, "bonded_neighbours_Å": {"Mo103": "H128 1.67, H129 1.71, O82 2.01, O63 2.29, C121 2.23, C120 2.23, C117 2.25, C119 2.33, C118 2.35", "H128": "Mo103 1.67", "H129": "Mo103 1.71, Ta74 2.08"}, "bader_charges_e": {"Mo103": 1.6, "H128": -0.28, "H129": -0.32}, "gap_eV": {"r²SCAN+rVV10": 2.14, "HSE06-D3(BJ)": 3.03}, "band_edges_from_the_vacuum_eV": {"r²SCAN+rVV10": {"highest_filled": -4.99, "lowest_empty": -2.85}, "HSE06-D3(BJ)": {"highest_filled": -5.53, "lowest_empty": -2.5}}, "dipole_e_Å": 0.43, "other_bonds_since_the_reactants": "O63–Mo103 and Ta74–H129 formed"}], "positions_Å": {"the constrained top": "Mo103 9.85 3.56 19.04; C104 9.66 7.44 17.90; C105 10.57 6.88 18.78; C106 10.13 6.13 19.88; C107 8.75 5.91 20.06; C108 7.85 6.42 19.12; C109 8.29 7.19 18.06; H110 10.01 8.04 17.06; H111 11.63 7.08 18.64; H112 10.83 5.86 20.66; H113 8.38 5.47 20.98; H114 6.79 6.24 19.25; H115 7.58 7.57 17.33; H128 9.49 3.56 20.83; H129 9.30 2.75 20.55", "the surface after the step": "Ta74 9.68 7.06 14.21; Mo103 9.04 6.24 17.41; H128 7.85 7.40 17.28; H129 9.67 7.34 16.27"}, "notes_on_the_results": {"doubts": ["Its top is no saddle, but a structure on the way that stands in for one, so it's rough."]}}, {"sort": "transfer of its hydrogen to the fragment's C₆H₆·H", "equation": "Mo(C₆H₆)(C₆H₆·H)* + H₂ → MoH(C₆H₆)* + C₆H₆·H₂", "reacting_bonds": {"where_the_path's_search_began": "with its hydrogen going to a CH bonded to two C and one Mo", "bonds_to_form": ["H129–C117", "Mo103–H128"], "bonds_to_break": ["H128–H129"], "bonds_free_to_break_or_stay": ["Mo103–C117"]}, "outcome": "One saddle was found on the path. The product has a lower form, which a learned potential found and DFT relaxed, and the way to it wasn't calculated.", "doubts": ["Where a top has no imaginary vibration, its softest one is taken as the reaction's.", "Some of these results are doubtful; see the notes after them."], "values": [{"quantity": "barrier, from the bound molecule to the highest saddle", "eV": {"HSE06-D3(BJ)": 0.77, "optB88-vdW": 0.82, "rev-vdW-DF2": 0.87}}, {"quantity": "energy of the highest saddle, from the reactants apart", "eV": {"HSE06-D3(BJ)": 0.68, "optB88-vdW": 0.72, "rev-vdW-DF2": 0.79, "ωB97M-V": 0.97}}, {"quantity": "reaction energy with all the products on the surface, from the reactants apart", "eV": {"r²SCAN+rVV10": -0.59, "HSE06-D3(BJ)": -0.58, "optB88-vdW": -0.51, "rev-vdW-DF2": -0.46, "ωB97M-V": -0.5, "r²SCAN+rVV10 on a finer k-mesh": -0.59}, "agreement": "The slab's 5 methods with dispersion agree on the sign, and span 0.13 eV, or 22% of r²SCAN+rVV10's value."}, {"quantity": "reaction energy with the by-product in the gas, from the reactants apart", "eV": {"r²SCAN+rVV10": 1.64, "HSE06-D3(BJ)": 1.57, "optB88-vdW": 1.63, "rev-vdW-DF2": 1.54, "ωB97M-V": 1.61, "r²SCAN+rVV10 on a finer k-mesh": 1.64}, "agreement": "The slab's 5 methods with dispersion agree on the sign, and span 0.10 eV, or 6% of r²SCAN+rVV10's value."}, {"quantity": "the same, with the product in its settled form", "eV": {"r²SCAN+rVV10": 1.32, "HSE06-D3(BJ)": 1.21, "rev-vdW-DF2": 1.19, "ωB97M-V": 1.25, "r²SCAN+rVV10 on a finer k-mesh": 1.32}}, {"quantity": "desorption energy of the by-product, which includes the surface's relaxation afterwards, with no barrier searched for", "eV": {"r²SCAN+rVV10": 2.23, "HSE06-D3(BJ)": 2.15, "optB88-vdW": 2.14, "rev-vdW-DF2": 2.0, "ωB97M-V": 2.11, "r²SCAN+rVV10 on a finer k-mesh": 2.23}, "agreement": "The slab's 5 methods with dispersion agree on the sign, and span 0.23 eV, or 10% of r²SCAN+rVV10's value."}], "notes": ["HSE06-D3(BJ)'s values are less sure, since the program warned of the saddle (unconfirmed state)."], "states": [{"state": "the saddle", "is": "a saddle", "lengths_Å": {"H129–C117": 1.31, "Mo103–H128": 1.68, "H128–H129": 1.96, "Mo103–C117": 2.35}, "angles_deg": {"H128–H129–C117": 92, "Mo103–C117–H129": 49, "H129–H128–Mo103": 59, "C117–Mo103–H128": 71}, "imaginary_wavenumber_per_cm": 53, "bonded_neighbours_Å": {"Mo103": "H128 1.68, H129 1.80, O82 2.04, C120 2.21, C121 2.25, C119 2.29, C118 2.31, C106 2.34, C117 2.35, C107 2.69", "C117": "H123 1.09, H129 1.31, C118 1.46, C116 1.51, Mo103 2.35", "H128": "Mo103 1.68", "H129": "C117 1.31, Mo103 1.80"}, "bader_charges_e": {"Mo103": 1.42, "C117": -0.05, "H128": -0.27, "H129": -0.07}, "gap_eV": {"r²SCAN+rVV10": 1.38, "HSE06-D3(BJ)": 2.27}, "dipole_e_Å": 0.8, "other_bonds_since_the_reactants": "Mo103–C104, Mo103–C105, Mo103–C108 and Mo103–C109 parted"}, {"state": "the path's end", "is": "a minimum", "energy_eV": -0.59, "lengths_Å": {"H129–C117": 1.09, "Mo103–H128": 1.68, "H128–H129": 2.79, "Mo103–C117": 3.24}, "bonded_neighbours_Å": {"Mo103": "H128 1.68, O82 2.14, 10 C at 2.25 to 2.50", "C117": "H129 1.09, H123 1.10, C118 1.51, C116 1.53", "H128": "Mo103 1.68", "H129": "C117 1.09"}, "bader_charges_e": {"Mo103": 1.5, "C117": 0.07, "H128": -0.28, "H129": 0.02}, "gap_eV": {"r²SCAN+rVV10": 2.36, "HSE06-D3(BJ)": 3.15}, "dipole_e_Å": 1.05}, {"state": "the surface after the step", "is": "a minimum", "lengths_Å": {"Mo103–H128": 1.71}, "bonded_neighbours_Å": {"Mo103": "H128 1.71, O82 1.89, C104 2.19, C108 2.19, C107 2.24, C105 2.25, C109 2.25, C106 2.35", "H128": "Mo103 1.71"}, "bader_charges_e": {"Mo103": 1.43, "H128": -0.33}, "gap_eV": {"HSE06-D3(BJ)": 2.22}, "band_edges_from_the_vacuum_eV": {"r²SCAN+rVV10": {"highest_filled": -4.32, "lowest_empty": -3.02}, "HSE06-D3(BJ)": {"highest_filled": -4.74, "lowest_empty": -2.52}}, "dipole_e_Å": 0.49}, {"state": "the settled product", "bonded_neighbours_Å": {"Mo103": "H128 1.78, O82 1.83, C108 2.20, C104 2.20, C107 2.21, C105 2.22, C109 2.26, C106 2.26", "H128": "Mo103 1.78, Ta72 2.03"}, "bader_charges_e": {"Mo103": 1.5, "H128": -0.4}, "gap_eV": {"r²SCAN+rVV10": 1.59, "HSE06-D3(BJ)": 2.53}, "dipole_e_Å": 0.75}], "notes_on_the_results": {"doubts": ["Its top has no imaginary vibration among the atoms that were moved, so it's very flat, or needs more of the face to move.", "At the path's start H128–H129 parted already. No saddle was located for that, and one may lie higher.", "One of the potential's lowest adsorbed complexes reacted as DFT relaxed it, by this step or another, so there may be a way with no barrier."]}}, {"sort": "scission of its H–H bond across the fragment's bond to the face", "equation": "Mo(C₆H₆)(C₆H₆·H)* + H₂ → MoH(C₆H₆)(C₆H₆·H)* + H*, with that H on an atom that held the fragment, and then MoC₁₂H₁₄ leaves to the gas", "reacting_bonds": {"where_the_path's_search_began": "with its hydrogen going to an O atom bonded to one Mo and one Ta", "bonds_to_form": ["H129–O82", "Mo103–H128"], "bonds_to_break": ["H128–H129"], "bonds_free_to_break_or_stay": ["Mo103–O82"]}, "outcome": "Two saddles were found on the path. The by-product was then taken away and the rest relaxed by DFT, with no saddle for its leaving searched for.", "doubts": ["Some of these results are doubtful; see the notes after them."], "values": [{"quantity": "barrier, from the bound molecule to the highest saddle", "eV": {"r²SCAN+rVV10": 1.22, "HSE06-D3(BJ)": 1.24, "optB88-vdW": 1.24, "rev-vdW-DF2": 1.25, "ωB97M-V": 1.24, "r²SCAN+rVV10 on a finer k-mesh": 1.23}, "agreement": "The slab's 5 methods with dispersion span 0.03 eV, or 2% of r²SCAN+rVV10's value."}, {"quantity": "energy of the highest saddle, from the reactants apart", "eV": {"r²SCAN+rVV10": 1.15, "HSE06-D3(BJ)": 1.14, "optB88-vdW": 1.14, "rev-vdW-DF2": 1.17, "ωB97M-V": 1.15, "r²SCAN+rVV10 on a finer k-mesh": 1.15}, "agreement": "The slab's 5 methods with dispersion agree on the sign, and span 0.03 eV, or 3% of r²SCAN+rVV10's value."}, {"quantity": "reaction energy with all the products on the surface, from the reactants apart", "eV": {"r²SCAN+rVV10": 0.01, "HSE06-D3(BJ)": -0.18, "optB88-vdW": 0.07, "rev-vdW-DF2": 0.03, "ωB97M-V": -0.02, "r²SCAN+rVV10 on a finer k-mesh": 0.01}, "agreement": "The slab's 5 methods with dispersion disagree on the sign, and span 0.25 eV."}, {"quantity": "reaction energy with the by-product in the gas, from the reactants apart", "eV": {"r²SCAN+rVV10": 1.37, "HSE06-D3(BJ)": 1.39, "optB88-vdW": 1.55, "rev-vdW-DF2": 1.21, "ωB97M-V": 1.39, "r²SCAN+rVV10 on a finer k-mesh": 1.38}, "agreement": "The slab's 5 methods with dispersion agree on the sign, and span 0.34 eV, or 25% of r²SCAN+rVV10's value."}, {"quantity": "desorption energy of the by-product, which includes the surface's relaxation afterwards, with no barrier searched for", "eV": {"r²SCAN+rVV10": 1.36, "HSE06-D3(BJ)": 1.57, "optB88-vdW": 1.48, "rev-vdW-DF2": 1.18, "ωB97M-V": 1.41, "r²SCAN+rVV10 on a finer k-mesh": 1.36}, "agreement": "The slab's 5 methods with dispersion agree on the sign, and span 0.39 eV, or 29% of r²SCAN+rVV10's value."}], "notes": ["Where two minima follow each other on the path, the saddle between them wasn't located. They can differ in conformation or in bonding.", "HSE06-D3(BJ)'s values are less sure, since the program warned of saddle 1 (unconfirmed state)."], "states": [{"state": "saddle 1", "is": "a saddle", "energy_eV": 1.15, "lengths_Å": {"H129–O82": 2.04, "Mo103–H128": 2.34, "Mo103–O82": 2.71}, "angles_deg": {"H128–H129–O82": 147, "Mo103–O82–H129": 60, "H129–H128–Mo103": 89, "O82–Mo103–H128": 65}, "imaginary_wavenumber_per_cm": 337, "bonded_neighbours_Å": {"O82": "Ta72 1.77", "Mo103": "11 C at 2.22 to 2.57", "H128": "H129 0.76", "H129": "H128 0.76"}, "bader_charges_e": {"O82": -1.12, "Mo103": 1.35, "H128": -0.07, "H129": 0.07, "sum over the atoms from the gas": 0.0}, "gap_eV": {"r²SCAN+rVV10": 1.5, "HSE06-D3(BJ)": 2.37}, "dipole_e_Å": 1.08}, {"state": "the path's end", "is": "a minimum", "energy_eV": 0.01, "lengths_Å": {"H129–O82": 1.0, "Mo103–H128": 1.73, "H128–H129": 1.42}, "bonded_neighbours_Å": {"O82": "H129 1.00, Ta72 1.86", "Mo103": "H128 1.73, 11 C at 2.27 to 2.36", "H128": "Mo103 1.73", "H129": "O82 1.00"}, "bader_charges_e": {"O82": -1.19, "Mo103": 1.22, "H128": -0.37, "sum over the atoms from the gas": 0.23}, "gap_eV": {"r²SCAN+rVV10": 1.28, "HSE06-D3(BJ)": 2.08}, "dipole_e_Å": 0.55}, {"state": "the product without its by-product", "bonded_neighbours_Å": {"O82": "H129 0.96, Ta72 1.89", "H129": "O82 0.96"}, "bader_charges_e": {"O82": -1.19, "H129": 0.62}, "gap_eV": {"r²SCAN+rVV10": 3.77, "HSE06-D3(BJ)": 4.87}, "dipole_e_Å": 0.37}], "notes_on_the_results": {"doubts": ["Its by-product was taken away and the rest relaxed. A short scan of any bond that held it met nothing harder than the reaction itself, but no saddle was searched for, so the rate is an upper limit."]}}], "rates": {"about": "Rates are by transition-state theory, from each named method's energies on r²SCAN+rVV10's structures, with a value for each temperature. The spread is the range of the methods' logarithms. rev-vdW-DF2 and optB88-vdW are close kin, so their agreement shows little. Gases are ideal, with their translation, rigid rotation, symmetry number and spin. Calculated vibrations are r²SCAN+rVV10's harmonic ones, of the whole molecule and of the surface's light atoms that it engages. A small imaginary one counts as real, and any under 50 cm⁻¹ is raised to that. Estimated vibrations come from a rule of ours, which turns a gas's rigid motions into soft vibrations and is fitted to calculated ones, so their prefactors are only typical ones. On 919 calculated states, most of them outside that fit, it misses the free energy's thermal part by 12% on average (about 13-fold in a rate at 280 °C), and by far more with bulky ligands, so it's shifted to match a like calculated state where there is one. Where H₂ meets a precursor's fragment, the estimate for a top or an added product is instead the median of the like calculated ones, which misses those by 7% on average. Every site is taken to cover 0.2 nm², to match the calculated one, to ignore its neighbours and to trap each molecule that strikes it while it's empty. Desorption follows from that by detailed balance. “At once” marks a constant over kT/h, about 10¹³ s⁻¹, where this theory fails and no spread is given. A reaction's rate is how fast an unreacted site is converted for good, if that were its only reaction. A product can fall back until its by-product leaves, or until a further step uses it up, which is assumed to take a second. Only the time that a site spends unreacted is counted, so a rate can exceed that step's. The rate includes the wait for a molecule, so it can't exceed the collisions, and methods that all reach that limit may still differ on the barrier. Tunnelling, other conformers and a weakly bound molecule's free gliding are left out, so the spread isn't the whole error. These are single steps on an ideal face, and not rates of growth.", "celsius": [150, 250, 350, 450], "gas_pressure_Pa": 10, "log10_collisions_with_a_site_per_second": [5.3, 5.2, 5.2, 5.1], "the_whole_molecule": {"vibrations": "calculated", "entropy_of_adsorption_J_per_mol_K_at_250_C_and_1_bar": -68, "desorption": {"log10_prefactor_per_second_at_250_C": 12.5, "arrhenius_activation_energy_eV_at_250_C": {"optB88-vdW": 0.01, "HSE06-D3(BJ)": 0.0, "ωB97M-V": 0.0}, "log10_rate_constant_per_second": {"r²SCAN+rVV10": [12.7, 12.7, 12.7, 12.6], "rev-vdW-DF2": [12.7, 12.7, 12.7, 12.6], "optB88-vdW": [12.4, 12.5, 12.5, 12.4], "HSE06-D3(BJ)": [12.5, 12.5, 12.5, 12.5], "ωB97M-V": [12.5, 12.5, 12.5, 12.5], "spread": [0.3, 0.2, 0.2, 0.2]}}, "log10_share_of_sites_taken_if_it_did_not_react": {"r²SCAN+rVV10": [-7.5, -7.5, -7.5, -7.5], "rev-vdW-DF2": [-7.5, -7.5, -7.5, -7.5], "optB88-vdW": [-7.2, -7.3, -7.3, -7.3], "HSE06-D3(BJ)": [-7.2, -7.3, -7.3, -7.3], "ωB97M-V": [-7.3, -7.3, -7.3, -7.4], "spread": [0.3, 0.2, 0.2, 0.2]}}, "reactions": [{"equation": "Mo(C₆H₆)(C₆H₆·H)* + H₂ → Mo(C₆H₆·H)(H₂)* + C₆H₆, with the co-reactant's H–H bond parted", "note": "A constrained structure stands in for its transition state, so its rate is rough.", "vibrations": "calculated and estimated", "over_its_transition_state_from_the_bound_molecule": {"log10_prefactor_per_second_at_250_C": 10.9, "arrhenius_activation_energy_eV_at_250_C": {"r²SCAN+rVV10": 1.02, "rev-vdW-DF2": 1.08, "HSE06-D3(BJ)": 0.92, "ωB97M-V": 1.01}, "log10_rate_constant_per_second": {"rev-vdW-DF2": [-2.0, 0.5, 2.2, 3.4], "optB88-vdW": [-0.7, 1.5, 3.0, 4.1], "HSE06-D3(BJ)": [0.0, 2.1, 4.5], "ωB97M-V": [1.2, 3.9]}}, "log10_chance_that_a_colliding_molecule_reacts_before_it_leaves": {"rev-vdW-DF2": [-14.7, -12.2, -10.5, -9.2], "optB88-vdW": [-13.2, -11.0, -9.4, -8.3], "HSE06-D3(BJ)": [-12.9, -10.5, -9.0, -8.0], "ωB97M-V": [-14.9, -11.9]}, "log10_rate_per_site_per_second_if_it_were_the_only_reaction": {"rev-vdW-DF2": [-9.4, -7.0, -5.3, -4.1], "optB88-vdW": [-7.9, -4.3, -3.2], "HSE06-D3(BJ)": [-7.6, -5.3, -3.9, -2.8], "ωB97M-V": [-9.7, -6.7, -3.6]}}, {"equation": "Mo(C₆H₆)(C₆H₆·H)* + H₂ → MoH(C₆H₆)* + C₆H₆·H₂", "note": "By r²SCAN+rVV10 at 250 °C its product mostly falls back, so its rate rests on the assumed further step, and would be higher if that is quicker.", "vibrations": "calculated", "over_its_transition_state_from_the_bound_molecule": {"log10_prefactor_per_second_at_250_C": 9.3, "arrhenius_activation_energy_eV_at_250_C": {"rev-vdW-DF2": 0.87, "HSE06-D3(BJ)": 0.78}, "log10_rate_constant_per_second": {"rev-vdW-DF2": [0.9, 3.2], "optB88-vdW": [-0.5, 1.4], "HSE06-D3(BJ)": [0.0, 1.8, 3.0, 3.9], "ωB97M-V": [-3.4, -0.9, 0.7, 1.9]}}, "log10_reverse_rate_constant_per_second": {"rev-vdW-DF2": [1.5, 3.4, 4.7], "optB88-vdW": [-0.9, 1.7, 4.8], "HSE06-D3(BJ)": [-1.2, 1.5, 3.3, 4.7], "ωB97M-V": [1.6, 3.2]}, "desorption_of_its_by_product": {"log10_prefactor_per_second_at_250_C": 18.8, "arrhenius_activation_energy_eV_at_250_C": {"r²SCAN+rVV10": 2.1, "rev-vdW-DF2": 1.87, "optB88-vdW": 2.0, "HSE06-D3(BJ)": 2.01, "ωB97M-V": 1.98}, "log10_rate_constant_per_second": {"r²SCAN+rVV10": [-1.4, 1.8], "rev-vdW-DF2": [-3.4, 0.8, 5.8], "optB88-vdW": [-5.0, -0.5, 4.8], "HSE06-D3(BJ)": [-5.2, 2.5, 4.7], "ωB97M-V": [-4.7, -0.2, 2.8, 5.0]}}, "log10_rate_of_first_reaching_its_product_per_site_per_second": {"rev-vdW-DF2": [-8.5, -6.6, -5.2, -4.3], "optB88-vdW": [-7.7, -5.9, -4.7], "HSE06-D3(BJ)": [-7.2, -5.4, -4.3], "ωB97M-V": [-10.6, -8.2, -6.6, -5.5]}, "log10_rate_per_site_per_second_if_it_were_the_only_reaction": {"rev-vdW-DF2": [-8.6, -7.3, -5.4, -4.3], "optB88-vdW": [-7.8, -7.5, -5.6, -4.1], "HSE06-D3(BJ)": [-7.2, -5.2], "ωB97M-V": [-10.6, -8.3, -6.7, -5.5]}}, {"equation": "Mo(C₆H₆)(C₆H₆·H)* + H₂ → MoH(C₆H₆)(C₆H₆·H)* + H*, with that H on an atom that held the fragment, and then MoC₁₂H₁₄ leaves to the gas", "vibrations": "calculated and estimated", "over_its_transition_state_from_the_bound_molecule": {"log10_prefactor_per_second_at_250_C": 11.4, "log10_rate_constant_per_second": {"r²SCAN+rVV10": [-3.1, -0.3, 1.6, 2.9], "rev-vdW-DF2": [-3.4, 1.4], "optB88-vdW": [-3.3, -0.5, 1.4, 2.8], "HSE06-D3(BJ)": [-3.3, -0.5, 1.4, 2.8], "ωB97M-V": [-3.4, -0.5, 1.4, 2.8]}}, "log10_rate_per_site_per_second_if_it_were_the_only_reaction": {"r²SCAN+rVV10": [-10.6, -7.8, -5.9, -4.6], "rev-vdW-DF2": [-10.9, -6.1, -4.7], "optB88-vdW": [-10.6, -7.8, -5.9, -4.5], "HSE06-D3(BJ)": [-10.5, -7.8, -5.9, -4.5], "ωB97M-V": [-10.6, -7.9, -6.0, -4.6]}}]}, "notes_on_the_results": {"doubts": ["The fragment is taken as given. By r²SCAN+rVV10 at 250 °C and 10 Pa it forms at 10^-1.4 s⁻¹ for each site, and falls back at 10^2.0 s⁻¹."]}, "run_times": ["r²SCAN+rVV10 relaxation, with the learned potential PET-MAD choosing the steps, 17 runs (102 to 129 atoms): 136 to 1,258 s each on 16 vCPUs (AMD EPYC, Intel Xeon).", "r²SCAN+rVV10 single point, with a search for lower electronic states, 33 runs (102 to 129 atoms): 143 to 2,019 s each on 16 vCPUs (AMD EPYC, Intel Xeon).", "r²SCAN+rVV10 relaxation of a molecule in the DFT code, with the learned potential PET-MAD choosing the steps, 3 runs (2 to 14 atoms): 13 to 61 s each on 8 vCPUs (AMD EPYC, Intel Xeon).", "r²SCAN+rVV10 single point of a molecule in the DFT code, with a search for lower electronic states, 6 runs (2 to 14 atoms): 18 to 300 s each on 8 vCPUs (AMD EPYC, Intel Xeon).", "search for the step's paths with the learned potential PET-MAD and D3(BJ), 3 runs (129 atoms): 3,842 to 7,208 s each on 16 vCPUs (AMD EPYC, Intel Xeon).", "first guesses at the step's saddles with the learned potential PET-MAD and D3(BJ), 3 runs (129 atoms): 443 to 604 s each on 16 vCPUs (AMD EPYC, Intel Xeon).", "searches for saddles and their ends with a learned potential, and not DFT, 8 runs (129 atoms): 21 to 455 s each on one shared H100.", "turning groups about their bonds, with no energies, 2 runs: 2 s each on 4 vCPUs (AMD EPYC).", "checks of the proposed structures with the learned potential PET-MAD and D3(BJ), 2 runs (129 atoms): 759 to 1,064 s each on 8 vCPUs (AMD EPYC).", "r²SCAN+rVV10 search for saddles and their ends in the DFT code, with the learned potential PET-MAD choosing the steps, 3 runs (129 atoms): 3,148 to 5,975 s each on 32 vCPUs (Intel Xeon).", "r²SCAN+rVV10 search for saddles and their ends in the DFT code, with the learned potential PET-MAD choosing the steps, 2 runs (129 atoms): 11,028 to 17,243 s each on 16 vCPUs (Intel Xeon).", "anneals by molecular dynamics, and relaxations with a learned potential, and not DFT, 3 runs (115 to 129 atoms): 26 to 54 s each on one shared H100.", "rev-vdW-DF2 single point, with a search for lower electronic states, 6 runs (102 to 129 atoms): 58 to 249 s each on 16 vCPUs (AMD EPYC, Intel Xeon).", "optB88-vdW single point, with a search for lower electronic states, 6 runs (102 to 129 atoms): 47 to 341 s each on 16 vCPUs (AMD EPYC, Intel Xeon).", "HSE06-D3(BJ) single point, with a search for lower electronic states, 6 runs (102 to 129 atoms): 331 to 1,181 s each on 16 vCPUs (AMD EPYC, Intel Xeon).", "ωB97M-V single point, with a search for lower electronic states, 6 runs (102 to 129 atoms): 1,693 to 8,130 s each on 16 vCPUs (AMD EPYC, Intel Xeon).", "rev-vdW-DF2 single point of a molecule in the DFT code, with a search for lower electronic states, 3 runs (2 to 14 atoms): 10 to 81 s each on 8 vCPUs (AMD EPYC, Intel Xeon).", "optB88-vdW single point of a molecule in the DFT code, with a search for lower electronic states, 3 runs (2 to 14 atoms): 10 to 73 s each on 8 vCPUs (AMD EPYC, Intel Xeon).", "HSE06-D3(BJ) single point of a molecule in the DFT code, with a search for lower electronic states, 3 runs (2 to 14 atoms): 9 to 87 s each on 8 vCPUs (AMD EPYC, Intel Xeon).", "ωB97M-V single point of a molecule in the DFT code, with a search for lower electronic states, 3 runs (2 to 14 atoms): 25 to 429 s each on 8 vCPUs (AMD EPYC, Intel Xeon).", "rev-vdW-DF2 single points on 4 structures in the DFT code, with a search for lower electronic states, 2 runs (129 atoms): 757 to 1,035 s each on 16 vCPUs (Intel Xeon).", "optB88-vdW single points on 4 structures in the DFT code, with a search for lower electronic states, 2 runs (129 atoms): 283 to 679 s each on 16 vCPUs (AMD EPYC, Intel Xeon).", "HSE06-D3(BJ) single points on 4 structures in the DFT code, with a search for lower electronic states, 2 runs (129 atoms): 2,854 to 5,933 s each on 16 vCPUs (AMD EPYC, Intel Xeon).", "ωB97M-V single points on 4 structures in the DFT code, with a search for lower electronic states (129 atoms): 12,455 s on 16 vCPUs (AMD EPYC).", "r²SCAN+rVV10 single points on 4 structures in the DFT code, with a search for lower electronic states, 2 runs (129 atoms): 6,015 to 6,889 s each on 16 vCPUs (AMD EPYC, Intel Xeon).", "search for the lowest product with the learned potential PET-MAD and D3(BJ) (129 atoms): 660 s on 16 vCPUs (AMD EPYC).", "r²SCAN+rVV10 search near a path's top in the DFT code, with the learned potential PET-MAD choosing the steps (129 atoms): 776 s on 16 vCPUs (AMD EPYC).", "a run of the DFT code that needed more memory (129 atoms): 3,512 s on 16 vCPUs (Intel Xeon).", "ωB97M-V single points on 4 structures in the DFT code, with a search for lower electronic states (129 atoms): 13,075 s on 32 vCPUs (Intel Xeon).", "r²SCAN+rVV10 force constants by finite differences in the DFT code, 15 runs (27 to 129 atoms): 156 to 2,539 s each on 16 vCPUs (AMD EPYC, Intel Xeon).", "r²SCAN+rVV10 force constants by finite differences in the DFT code, 3 runs (2 to 14 atoms): 25 to 437 s each on 8 vCPUs (AMD EPYC, Intel Xeon).", "r²SCAN+rVV10 relaxation of a molecule in the DFT code, with the learned potential PET-MAD choosing the steps, 2 runs (27 atoms): 408 to 502 s each on 16 vCPUs (Intel Xeon).", "r²SCAN+rVV10 single point of a molecule in the DFT code, with a search for lower electronic states, 2 runs (27 atoms): 52 to 53 s each on 16 vCPUs (AMD EPYC).", "rev-vdW-DF2 single point of a molecule in the DFT code, with a search for lower electronic states (27 atoms): 23 s on 16 vCPUs (AMD EPYC).", "optB88-vdW single point of a molecule in the DFT code, with a search for lower electronic states (27 atoms): 23 s on 16 vCPUs (AMD EPYC).", "HSE06-D3(BJ) single point of a molecule in the DFT code, with a search for lower electronic states (27 atoms): 87 s on 16 vCPUs (Intel Xeon).", "ωB97M-V single point of a molecule in the DFT code, with a search for lower electronic states (27 atoms): 128 s on 16 vCPUs (AMD EPYC)."]}